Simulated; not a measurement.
{"formula": "YMn2Si2", "space_group": "I4/mmm", "property": "magnetic ground state among collinear orders", "method": {"name": "r²SCAN", "program": "dft", "known_error": "On metals of V to Ni other than oxides and halides in our tests, it told rightly whether a magnet has a net moment or is an antiferromagnet in 82 of 96, made strong magnets' net moments 14% too large on average, and gave moments to 13 of 22 that have no magnetic order."}, "notes": ["The moments are spins alone, and a site's is that within a sphere whose radius is about 0.4 of its atom's shortest bond.", "r²SCAN can give a metal moments that are too large, or that the real one lacks, and can choose the wrong order."], "caution": "Some of these results are doubtful; see the notes after them.", "values": {"magnetic_order": "antiferromagnetic", "kind_of_order_is_decided_in_this_method": true, "net_moment_μB_per_formula_unit": 0.0, "site_moments_μB": {"Mn": [2.37, -2.37], "Si": [0.1, -0.1]}, "list_of_orders": [{"order": "the ground state's order (spins opposed in none of the Mn–Mn pairs at 2.75 Å and all at 5.24 Å)", "energy_meV_per_magnetic_atom": -27}, {"order": "parallel spins", "energy_meV_per_magnetic_atom": 0}, {"order": "spins opposed in half of the Mn–Mn pairs at 2.75 Å and half at 5.24 Å", "energy_meV_per_magnetic_atom": 13.4}, {"order": "spins opposed in 1/4 of the Mn–Mn pairs at 2.75 Å and none at 5.24 Å", "energy_meV_per_magnetic_atom": 35}, {"order": "spins opposed in all of the Mn–Mn pairs at 2.75 Å and all at 5.24 Å (3.0 μB on Mn)", "energy_meV_per_magnetic_atom": 67}]}, "structure": {"cell": {"a": 3.882, "c": 10.485}, "sites": [["Y", "2a", 0, 0, 0], ["Mn", "4d", 0, 0.5, 0.25], ["Si", "4e", 0, 0, 0.3821]], "relaxed_in": "r²SCAN", "starting_structure": "a calculated one from the Materials Project"}, "measured": ["The measured magnetic order is antiferromagnetic, with ferromagnetic layers coupled antiferromagnetically (quoted by Felner et al., arXiv:1311.1984, 2013).", "A real order can be non-collinear, or repeat over a longer distance than any of the few arrangements that are calculated."], "ground_state": {"method": "r²SCAN", "program": "dft", "energy_above_hull_meV_per_atom": 0}, "notes_on_the_results": {"notes": ["By their coarse meshes of k-points, the list's energies can be several meV off.", "Spins are parallel out to 3.88 Å, and opposed in all of the Mn–Mn pairs at 5.24 Å and in none at 5.49 Å. The spins form alternating (001) layers, 5.2 Å apart.", "This is the lowest state found from 15 collinear starts. The list's distances and energies, per Mn, are from rougher runs with fewer k-points, on the structure relaxed from parallel spins. With the full k-points, and relaxed only where that promised a gain, this state lies 28 meV per Mn below parallel spins. The list leaves out further states, from +82 up."]}}